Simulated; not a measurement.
{"material": "amorphous Si₇₄N₂₆ at 2.586 g/cm³", "nominal_atomic_percent": {"N": 26.0, "Si": 74.0}, "how_its_cells_were_made": "Learned potentials (NEPs) cooled 6 melts of about 100 atoms (starting temperature 2700 to 3300 K) at 4.7 to 23 K/ps, at the stated density. Of several coolings of each, the amorphous one of lowest energy was annealed by the learned potential PET-MAD. The amorphous ones were 6 from NEP89. VASP, in r²SCAN+rVV10 without spin, then relaxed each glass's atoms at 0 K. Springs hindered gas molecules from forming while it was hot. The density is an input. So fast a quench leaves far more dangling bonds than a real film has, and the composition may really crystallise or unmix.", "cell": "Number 1 of 6. One cell's values scatter about the glass's.", "atoms_in_the_cell": {"N": 26, "Si": 74}, "structure": {"method": "A learned potential's quench, last relaxed in r²SCAN+rVV10 by our DFT code.", "cubic_cell_side_angstrom": 11.618, "positions_angstrom": {"N": [[6.59, 2.12, 9.82], [9.73, 1.4, 1.56], [3.32, 10.06, 10.93], [7.23, 5.01, 9.73], [7.3, 0.76, 2.63], [9.76, 8.18, 2.74], [9.54, 5.02, 8.17], [7.96, 0.19, 11.41], [5.37, 11.2, 0.83], [11.24, 3.63, 0.76], [8.86, 4.13, 2.18], [7.39, 4.29, 6.57], [7.67, 9.84, 1.77], [8.86, 3.09, 11.13], [8.5, 5.9, 4.41], [3.95, 1.11, 10.31], [11.49, 5.69, 10.18], [6.54, 4.28, 3.65], [11.35, 7.84, 0.34], [1.78, 7.8, 9.97], [10.54, 0.92, 10.5], [5.88, 11.03, 9.68], [0.44, 10.16, 10.29], [9.64, 10.9, 3.43], [6.46, 3.57, 0.74], [10.17, 10.33, 0.72]], "Si": [[9.56, 4.67, 3.71], [9.77, 2.34, 4.72], [2.28, 7.53, 8.28], [3.95, 3.57, 5.59], [7.83, 5.27, 7.99], [3.15, 6.93, 2.59], [8.64, 11.34, 7.9], [11.62, 5.62, 3.27], [9.11, 7.57, 4.36], [0.82, 6.82, 11.08], [3.3, 7.12, 4.84], [4.48, 1.74, 7.02], [7.37, 6.68, 10.48], [4.82, 5.75, 5.9], [6.99, 5.19, 5.08], [7.26, 0.46, 9.84], [6.86, 10.52, 6.53], [3.89, 5.09, 11.58], [3.98, 4.34, 9.45], [7.23, 3.48, 10.74], [2.27, 0.78, 3.38], [9.64, 3.07, 1.07], [4.7, 10.12, 2.1], [9.32, 7.99, 9.76], [7.18, 4.55, 2.03], [0.63, 2.4, 3.96], [9.01, 0.89, 3.06], [5.79, 7.73, 9.05], [1.35, 10.36, 4.01], [4.26, 6.23, 8.12], [4.62, 11.24, 10.87], [10.44, 8.53, 6.02], [10.07, 2.55, 9.99], [9.98, 3.34, 7.86], [1.87, 3.43, 9.57], [9.33, 9.75, 2.17], [8.2, 2.73, 6.45], [3.19, 9.8, 7.77], [9.65, 0.3, 0.22], [6.51, 1.11, 6.02], [10.78, 9.25, 11.14], [1.65, 8.75, 2.36], [6.56, 8.76, 2.59], [3.1, 9.52, 5.36], [4.19, 11.27, 4.07], [5.1, 3.25, 3.55], [2.65, 0.27, 6.52], [7.07, 8.64, 5.04], [7.26, 7.49, 7.23], [2.01, 9.52, 9.93], [0.42, 0.25, 9.91], [10.58, 6.24, 8.82], [7.03, 11.37, 1.2], [0.66, 0.78, 7.63], [0.34, 7.07, 7.05], [4.63, 7.08, 0.78], [0.69, 3.08, 7.58], [0.03, 4.05, 10.73], [11.28, 7.6, 2.08], [1.24, 6.01, 5.2], [2.0, 5.57, 1.07], [3.29, 9.0, 0.73], [2.66, 2.0, 1.39], [1.64, 3.76, 5.57], [10.34, 0.51, 6.36], [10.74, 10.51, 4.75], [6.86, 6.78, 1.27], [4.91, 2.2, 9.3], [2.29, 1.48, 10.73], [5.48, 9.92, 8.38], [6.02, 1.12, 3.77], [8.97, 9.02, 7.76], [4.7, 3.38, 1.25], [0.89, 3.74, 1.95]]}}, "density": {"method": "It's an input.", "g_per_cm3": 2.59}, "pressure": {"method": "The static pressure at that density, in r²SCAN+rVV10 by our DFT code.", "known_error": "It was within 1.5 GPa of VASP's in 19 films. It depends on the quench, and isn't a prediction of a deposited film's stress.", "gpa": 0.3}, "thermal_conductivity": {"method": "Calculated by the harmonic theory of Allen and Feldman, in r²SCAN+rVV10 without spin, by our plane-wave PAW DFT code. That relaxed the cell's atoms again at its volume, to 0.003 eV/Å, and found its force constants by perturbation theory, at 500 eV and the k-point (¼, ¼, ¼). They were interpolated to 4×4×4 wavevectors. The long-ranged forces of the Born charges are left out in this cell, where the filled and empty levels at that k-point, which may be a defect's, lie within 0.5 eV, and the levels there are smeared by 0.05 eV. A mode's diffusivity sums its couplings to the others by the heat flux, and we gave that sum's delta function a Gaussian's standard deviation of 1.3 meV, which is four spacings of the lower half of the modes. The modes have Bose–Einstein statistics, and the structure is frozen at every temperature. Anharmonicity, the long free paths of sound waves, any electrons' heat and a film's interfaces are left out.", "known_error": "It failed its check, and can read far too low. For 17 films of silicon nitride, silicon and carbon at room temperature, it gave a median 0.7 of the measured value, and 0.4 to 1.0 for eight in ten. It told them apart no better than one constant does. Hydrogenated silicon came out at a third of the measured value, and a bulk diamond-like carbon at under a tenth. Three carbon films read 0.8 to 1.5 at room temperature, and 0.4 to 0.9 at 100 K.", "cautions": ["Some of these results are doubtful; see the notes after them."], "at_300_k_w_per_m_k": 0.874, "along_x_y_and_z_at_300_k_w_per_m_k": [0.859, 0.872, 0.89], "by_temperature_w_per_m_k": {"100 K": 0.451, "150 K": 0.637, "200 K": 0.753, "250 K": 0.826, "300 K": 0.874, "400 K": 0.929, "500 K": 0.958, "600 K": 0.975}, "notes_on_the_results": {"cautions": ["In this cell, halving or doubling the Gaussian changes the value at 100 K by 14%."]}}, "run_times": ["r²SCAN+rVV10 relaxation, perturbation theory and Allen–Feldman sums in our DFT code (100 atoms): 604 s on 16 vCPUs (AMD EPYC)."]}